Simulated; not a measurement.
{"formula": "Ag3CuS2", "space_group": "I4_1/amd", "property": "refractive index and optical absorption", "method": {"name": "r²SCAN by independent particles, moved to HSE06's gap, without excitons, local fields, phonons or spin–orbit coupling", "program": "dft", "known_error": "In our tests on 54 crystals with direct gaps over 1.2 eV, it missed the refractive index measured below the gap by 3% on average, while Abbe numbers were about a quarter too high, and absorption near the edge was often only half the measured."}, "notes": ["The onsets share the error of HSE06's gap. In our tests on 80 compounds of Cu or Ag, HSE06 missed the measured gap by 0.35 eV on average, and was usually too narrow.", "The remaining notes are on the crystal's structure and ground state.", "A real form can lie above another if it is made at high pressure or temperature. DFT can also misrank two forms, as r²SCAN puts rutile above anatase, and hcp Co above bcc.", "r²SCAN puts Cu's and Ag's filled d levels too high, so such a compound's gap is typically 0.6 to 1.1 eV too narrow, and can close."], "caution": "Some of these results are doubtful; see the notes after them.", "structure": {"origin_choice": 2, "cell": {"a": 8.537, "c": 12.064}, "sites": [["Ag", "8c", 0, 0, 0], ["Ag", "16g", 0.3153, 0.5653, 0.875], ["Cu", "8e", 0, 0.25, 0.2245], ["S", "16h", 0, -0.0023, 0.2131]], "relaxed_in": "r²SCAN", "starting_structure": "a measured one from the Crystallography Open Database"}, "values": {"refractive_index_at_long_wavelengths": 3.01, "electronic_permittivity": 9.07, "refractive_index_at_589_nm": 3.53, "refractive_index_at_589_nm_by_polarisation": {"across c": 3.54, "along c": 3.53}, "birefringence_at_long_wavelengths": 0.016, "birefringence_at_589_nm": 0.003, "abbe_number": null, "onset_of_direct_absorption_at_1_per_μm_eV": 1.55, "onset_above_band_gap_eV": 0.59, "onset_of_direct_absorption_at_10_per_μm_eV": 2.4, "direct_absorption_at_589_nm_per_μm": 5.9, "efficiency_of_an_ideal_solar_cell_0.5_μm_thick_by_direct_absorption_percent": 19.0}, "measured": ["The measured optical gap is 1.05 eV, at room temperature, by diffuse reflectance, on a powder, taken here to be of the form with space group I4_1/amd (Savory et al., Journal of Materials Chemistry A, 2016).", "A measured optical gap includes the effect of vibrations, which usually narrow it, by as much as 1 eV in the widest gaps. The exciton's binding lowers it too, and only some calculations include that. It can lie above a calculated one where the gap is indirect or forbidden, or where it is read from a Tauc plot, which depends on the kind of transition that is assumed."], "ground_state": {"method": "r²SCAN", "program": "dft", "energy_above_hull_meV_per_atom": 31, "magnetic_order": "none"}, "notes_on_the_results": {"notes": ["Every transition is moved up by 0.50 eV, which makes the least direct gap 0.96 eV, as in HSE06. That is also its band gap.", "The transition across r²SCAN's least direct gap, at Γ, is forbidden or nearly so: its Kane energy 2|p|²/m is under 0.01 eV. The first transition at that point whose mean Kane energy is 1 eV or more lies 0.97 eV higher.", "Direct absorption that is under 1 per μm, but can still matter in a thick piece, begins at the least direct gap of 0.96 eV.", "Some polarisation reaches 1 per μm at 1.50 eV, and at 1.71 eV all of them do, a spread of 0.21 eV. By axis, it is first reached at 1.50 eV across c and 1.71 eV along c.", "Up to 8 eV, the mean ε₂, smoothed, has a peak of 11 at 3.7 eV.", "Light of 589 nm lies above the direct gap, so the index there is the real part of a complex one, which we haven't tested and which can change fast with the wavelength. The mean index rises by 0.3414 from 656 to 486 nm, for an Abbe number of 7.4, which doesn't count, since the crystal absorbs at or near those wavelengths.", "Sunlight (AM1.5G) offers 50.3 mA/cm² above the band gap of 0.96 eV, of which a film 500 nm thick on a mirror, with no reflection at its front, absorbs 31.2. With only the radiative loss of a perfect absorber with that gap, a film's efficiency would be 19.0%. That is as uncertain as the absorption near the edge.", "The shift exceeds the gap that it corrects, so the strength of the absorption near the edge is uncertain.", "The remaining notes are on the crystal's structure and ground state.", "Another structure of this formula, one from the Materials Project in space group I4_1/a, lies 19 meV per atom below the crystal."]}, "run_times": {"this_property": ["HSE06 single point with band energies (24 atoms, 75 k-points, bands at 4 k-points): 74 s on 32 vCPUs (AMD EPYC).", "HSE06 single point (24 atoms, 75 k-points): 3.9 min on 16 vCPUs (AMD EPYC).", "r²SCAN single point with independent-particle optics, 2 runs (24 atoms, 75 k-points): 43 s (1 k-point for the optics, 29 empty bands) and 19 min (87 empty bands) on 4 vCPUs (AMD EPYC).", "Together these used 3.0 vCPU-hours."]}}